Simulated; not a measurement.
{"stack_from_the_bottom_up": "MoSi2(110) | 7 atomic planes of N-terminated rock-salt TaN(111) | MoSi2(110)", "subject": "The electrical resistance and the adhesion of a thin crystalline layer between two conductors, as at the floor of a via in a chip's wiring.", "series": ["Conductors on both sides of 7 atomic planes of N-terminated rock-salt TaN(111) (what changes is the conductor, and with it the match of the lattices)", "Liners between two crystals of MoSi2(110) (what changes is the liner, which is one sheet, a film of about 1 nm, or a few such films)"], "method": {"structure": "Plane-wave PAW r²SCAN in our DFT code, at 0 K, with a smooth cutoff centred on 510 eV and no spin–orbit coupling. The slab has 139 atoms and 55 Å², with vacuum beyond it and a dipole correction. Its crystals share one plane lattice, at which each bulk was relaxed along the normal. Each lead's outer planes keep that bulk's spacing, and the upper ones move as one block. The rest was relaxed with 16 k-points in the plane and 0.2 eV of Gaussian smearing, without spin.", "search": "The search had two stages. In the first, the learned potentials PET-MAD-XS and PET-MAD tried 360 relaxations and short anneals. Those varied each crystal's translation and twin, and the number of each lead's atoms at its face (by whole formula units), which come from or go to its bulk. They kept only unmixed forms whose crystals stayed near their sites beneath their outermost atoms, of which r²SCAN relaxed 6. But this face of TaN can rebuild, so in the second stage it relaxed 23 starts that were made by a fixed rule. Under a perfect face of the conductor, one Ta atom of the outer plane, or about a third, two thirds or all of them, were lifted 1.9 Å, through the N plane. In another start that N plane was slipped sideways. Each was done at both of the film's faces. One more Ta was lifted in the first stage's lowest form, and in the second's for as long as that gained. A face that then had several out was tried with one fewer and with none. A slip that ended low was tried with the first stage's other counts of atoms too. On the relaxations' k-points the second stage's lowest ended 1.54 J/m² (93% of the least work that is given) under the first's, and the lowest on finer k-points is given. Each of those starts had one translation and twin, so a lower form may well exist, and no barrier to rebuilding was calculated. The quoted tests of the search, the relaxed depth and the occupations don't cover a rebuilt form such as this one. The faces' cuts, their orientation and the repeat were chosen, and no deeper mixing or reaction was tried.", "resistance": "Landauer transmission at zero bias between two semi-infinite perfect crystals, from plane-wave PAW DFT in our DFT code, in r²SCAN, PBEsol and LAK (the meta-GGA of Lebeda, Aschebrock and Kümmel), all on one structure. The junction's potential comes from a slab of 229 atoms, with about 15 Å or more of each crystal, k-points that span 38 Å or more, a Gaussian smearing of 0.1 eV and no search for lower electronic states. Each crystal's potential comes from a bulk run of its own. The plane waves fade out smoothly around 510 eV in r²SCAN, 480 eV in PBEsol and 570 eV in LAK. The conductance per area, G, is averaged over the electrons' energies at 300 K, with the atoms at rest, and is summed over 1,800 inequivalent k-points in r²SCAN, which the program refined. With G₁ and G₂ the perfect crystals' ballistic conductances, the specific resistance is 1/G − (1/G₁ + 1/G₂)/2, a formula that takes the arriving electrons' directions to be randomised. 1 fΩ m² is 10⁻¹⁵ Ω m².", "adhesion": "The work of adhesion parts two materials. A bare lead is left with a perfect, pure face, for which any atoms come from or go to its bulk, and a film stays on its other side. The film's lower face was relaxed bare both from its form in the stack and with its outer three planes put back on their sites. The first ended 0.17 J/m² (9% of that work) higher, and the second is used. The film's upper face was relaxed bare both from its form in the stack and with its outer three planes put back on their sites. The first ended 1.02 J/m² (61% of that work) higher, and the second is used. Each half keeps the stack's plane lattice, and was shaken and relaxed by r²SCAN, with no search for reconstructions. The energies are single points with 28 k-points and 0.15 eV of smearing, extrapolated to none, each with a search for lower electronic states, which tries other magnetic orders in r²SCAN only. PBEsol and RPBE use r²SCAN's structures, scaled evenly to their own mean volume of the two leads."}, "checks_and_errors": {"resistance": "This method missed its lab check. On sharp joins of 27 pairs of elemental metals, the main method differed from the resistances measured in cold, mostly sputtered multilayers by a factor of 1.8 on average, with 16 too high, and several off by over threefold. A magnet counted by a quarter of the sum of its two spins' resistances. Without the 4 pairs that mix most in those samples the mean factor was 1.6. Where two pairs' measurements differ by over 75%, it ordered them rightly 83% of the time. Through a layer of h-BN it was many orders of magnitude under the one measurement, whose transferred sheet may not have been in clean contact. We found no usable measurement for a conducting liner, a residue or a compound's join. As a second code, SIESTA with TBtrans repeated 88 of our smaller junctions in PBEsol, on the same structures and by the same formula. Of those, 53 had a liner or residue, and 81 were drawn at random. It gave no result on 2 more. It hadn't finished 2 more. Our DFT code's whole resistance differed from SIESTA's by a median 1.9%, and by at most 17%.", "adhesion": "Works of adhesion missed our lab check, on 12 similar pairs, nearly all with Cu. Clean cells at 0 K differed from the measurements, most of which were made hot, by 99% of their size on average (10 too high).", "our_tests_of_these_stacks": "In 12 stacks, longer leads with refined k-points moved the resistance by under 4%, but by 9% through graphene. In eight, denser k-points moved the work by under 1%. Relaxing 4 Å more of each lead moved the work by up to 3%, and the resistance by up to 4% in six joins and by 5, 9 and 21% through three crystalline films. In 11 such stacks drawn at random, a search of twice the effort from another seed found a form over 0.01 J/m² lower once, by 0.08 J/m². The match matters more: Mo(001) | TiN(001) | Mo(001) had about three times the resistance and twice the adhesion with Mo[100] along TiN[110], atom for atom, as with their cube axes aligned, at 8:9 cells. ", "limits": "The film has no vacancies or grain boundaries, and its atoms are at rest, so it lacks a real film's own resistivity, and its resistance needn't rise with its thickness. A real liner is often amorphous, off its formula or oxidised. A small repeat has no widely spaced misfit dislocations, and fixes the crystals' orientation and strain. Against most of our conductors the main method rebuilds this face of TaN, which can raise the resistance severalfold or more, while PBEsol often prefers it whole. A real interface needn't reach its lowest form, so the values are only a rough guide to one."}, "layers_in_r²SCAN": {"lower MoSi2": {"crystal": "C11b", "surface_cells": 3, "principal_strains_in_the_plane_percent": [1.7, 1.6], "strain_along_the_normal_percent": -0.5}, "TaN": {"crystal": "rock salt", "surface_cells": 7, "principal_strains_in_the_plane_percent": [-3.1, -3.3], "height_from_its_lowest_atom_to_its_highest_A": 9.47, "mean_and_largest_distance_of_an_atom_from_its_crystal's_site_A": [0.51, 2.14], "least_angle_between_its_closest_rows_of_metal_or_Si_atoms_and_those_of_the_crystal_below_deg": 19}, "upper MoSi2": {"crystal": "C11b", "surface_cells": 3, "principal_strains_in_the_plane_percent": [1.7, 1.6], "strain_along_the_normal_percent": -0.5, "least_angle_between_its_closest_rows_of_metal_or_Si_atoms_and_those_of_the_crystal_below_deg": 19}, "atoms_added_to_the_lower_and_the_upper_lead's_perfect_face": [0, 0]}, "resistance": {"by_method": {"r²SCAN": {"specific_resistance_fOhm_m2": 954, "conductance_per_fOhm_m2": 0.001038, "perfect_crystal's_ballistic_conductance_per_fOhm_m2": 0.115, "percent_of_channels_reflected": 99.1, "program's_estimate_of_the_k_sum's_error_in_the_conductance_percent": 1.0}, "PBEsol": {"specific_resistance_fOhm_m2": 407, "conductance_per_fOhm_m2": 0.002408, "perfect_crystal's_ballistic_conductance_per_fOhm_m2": 0.123, "percent_of_channels_reflected": 98.0, "program's_estimate_of_the_k_sum's_error_in_the_conductance_percent": 1.0}, "LAK": {"specific_resistance_fOhm_m2": 1830, "conductance_per_fOhm_m2": 0.0005439, "perfect_crystal's_ballistic_conductance_per_fOhm_m2": 0.106, "percent_of_channels_reflected": 99.5, "program's_estimate_of_the_k_sum's_error_in_the_conductance_percent": 0.9}}, "range_across_methods_as_percent_of_their_mean": 133.7, "what_it_adds_to_a_via_of_10_by_10_nm_in_r²SCAN_ohm": 9540}, "adhesion": {"lower MoSi2 | TaN": {"work_of_adhesion_J_m2": {"r²SCAN": 1.81, "PBEsol": 1.43, "RPBE": 1.45}, "work_functions_of_the_parted_faces_in_r²SCAN_eV": {"lower half": 4.15, "upper half": 5.53}}, "TaN | upper MoSi2": {"work_of_adhesion_J_m2": {"r²SCAN": 1.66, "PBEsol": 1.32, "RPBE": 1.24}, "work_functions_of_the_parted_faces_in_r²SCAN_eV": {"lower half": 5.51, "upper half": 4.15}}}, "other_low_forms": [{"r²SCAN_energy_over_the_given_form_J_m2": 1.539, "PBEsol_single_point_energy_over_the_given_form_J_m2": -0.17, "RPBE_single_point_energy_over_the_given_form_J_m2": 1.724, "r²SCAN_specific_resistance_fOhm_m2": 50.5, "doubts": ["Some of these results are doubtful; see the notes after them."], "notes": ["It's the lowest relaxed form whose crystals are whole, and rebuilt ones that aren't listed may lie under it."], "notes_on_the_results": {"doubts": ["In r²SCAN: a crystal has few channels. "]}}], "with_copper_for_comparison": {"Cu(111) | 7 atomic planes of N-terminated rock-salt TaN(111) | Cu(111)": {"specific_resistance_fOhm_m2": {"r²SCAN": 22.6, "PBEsol": 15.2, "LAK": 30.4}, "least_work_of_adhesion_J_m2": {"r²SCAN": 1.38, "PBEsol": 1.23, "RPBE": 0.7}, "notes": ["Its TaN's face is rebuilt, and its lowest whole form has 5.77 fΩ m² in r²SCAN.", "In r²SCAN a form that is only 0.026 J/m² higher has 0.23 times this resistance, so the value hangs on which of them forms.", "In r²SCAN its transmission changes by a factor of 1.6 within 0.1 eV of the Fermi level, so its resistance may be sensitive to the smearing and the functional."]}}, "bonds_and_charges_in_r²SCAN": {"lower MoSi2 | TaN": {"their_ranges_of_heights_A": [0.24, 1.13], "pairs_of_the_two_materials": {"Si-N": {"shortest_A": 2.58}, "Si-Ta": {"shortest_A": 2.65, "within_3.07_A": {"per_nm2": 7.3, "mean_A": 2.86}}, "Mo-N": {"shortest_A": 3.46}, "Mo-Ta": {"shortest_A": 2.64, "within_3.48_A": {"per_nm2": 7.3, "mean_A": 2.82}}}, "atoms_at_the_interface": {"lower MoSi2": {"Si": {"atoms": 6, "mean_bader_charge_e": -0.19}, "Mo": {"atoms": 3, "mean_bader_charge_e": -0.02}}, "TaN": {"N": {"atoms": 7, "mean_bader_charge_e": -1.58}, "Ta": {"atoms": 4, "mean_bader_charge_e": 2.03}}}}, "TaN | upper MoSi2": {"their_ranges_of_heights_A": [1.25, 0.26], "pairs_of_the_two_materials": {"N-Si": {"shortest_A": 3.09}, "N-Mo": {"shortest_A": 3.38}, "Ta-Si": {"shortest_A": 2.6, "within_3.07_A": {"per_nm2": 10.9, "mean_A": 2.71}}, "Ta-Mo": {"shortest_A": 2.77, "within_3.48_A": {"per_nm2": 7.3, "mean_A": 3.09}}}, "atoms_at_the_interface": {"TaN": {"Ta": {"atoms": 3, "mean_bader_charge_e": 2.0}, "N": {"atoms": 7, "mean_bader_charge_e": -1.56}}, "upper MoSi2": {"Mo": {"atoms": 3, "mean_bader_charge_e": 0.14}, "Si": {"atoms": 6, "mean_bader_charge_e": -0.28}}}}, "the leads' deeper relaxed planes": {"lower MoSi2": {"Si": {"atoms": 12, "mean_bader_charge_e": -0.1}, "Mo": {"atoms": 6, "mean_bader_charge_e": 0.2}}, "upper MoSi2": {"Mo": {"atoms": 6, "mean_bader_charge_e": 0.2}, "Si": {"atoms": 12, "mean_bader_charge_e": -0.09}}}, "net_bader_charge_e_per_nm2": {"lower MoSi2": -2.1, "TaN": 4.2, "upper MoSi2": -2.0}}, "notes": ["In r²SCAN its transmission changes by a factor of 3.4 within 0.1 eV of the Fermi level, so its resistance may be sensitive to the smearing and the functional.", "At the TaN's face with the lower MoSi2, 4 of the outer plane's 7 Ta atoms in a repeat lie 1.9 to 2.0 Å out from their sites, beyond the outer N plane's mean height. So that face is N-terminated only as it was cut. Beneath that N plane, one level of the TaN is crossed by only 9 Ta–N bonds under 2.6 Å, for the crystal's 21.", "At the TaN's face with the upper MoSi2, 3 of the outer plane's 7 Ta atoms in a repeat lie 2.0 to 2.1 Å out from their sites, beyond the outer N plane's mean height. So that face is N-terminated only as it was cut. Beneath that N plane, one level of the TaN is crossed by only 12 Ta–N bonds under 2.6 Å, for the crystal's 21.", "In single points by PBEsol, a form with whole crystals is lower.", "The TaN is partly rebuilt, with its atoms 0.5 Å from its crystal's sites on average, and up to 2.1 Å.", "Its work is counted to the lower of two forms of the bare TaN, rebuilt or as cut, and so needn't be that of a quick cleavage. No cut within the TaN was tried, though one through its thinned Ta plane may well be weaker.", "In r²SCAN, PBEsol and LAK: a crystal has few channels. ", "In r²SCAN and LAK: under 1% of the channels pass, so this is tunnelling, for which the method gives only trends and orders of magnitude.", "The TaN's first layer, whose spacing and charges are given, takes in any Ta that lies as far out as some of its N."], "structure": {"about": "The relaxed slab. Its first 18 atoms and its next 18 are perfect crystal, which the lower and the upper lead continue.", "cell_A": [[7.9539, 0.0, 0.0], [-3.977, 6.9025, 0.0], [0.0, 0.0, 43.0]], "atoms_A": [["Si", 0.949, 1.15, 7.594], ["Si", 0.949, 5.752, 7.594], ["Si", 4.926, 3.451, 7.594], ["Si", -0.418, 3.451, 7.594], ["Si", 3.559, 1.15, 7.594], ["Si", 3.559, 5.752, 7.594], ["Mo", 6.231, 1.15, 7.594], ["Mo", -1.723, 5.752, 7.594], ["Mo", 2.254, 3.451, 7.594], ["Si", 0.949, 3.451, 5.343], ["Si", 4.926, 1.15, 5.343], ["Si", -3.028, 5.752, 5.343], ["Si", -0.418, 5.752, 5.343], ["Si", 3.559, 3.451, 5.343], ["Si", -0.418, 1.15, 5.343], ["Mo", -1.723, 3.451, 5.343], ["Mo", 2.254, 1.15, 5.343], ["Mo", 2.254, 5.752, 5.343], ["Mo", 0.994, 0.728, 35.185], ["Mo", 0.994, 5.33, 35.185], ["Mo", 4.972, 3.029, 35.185], ["Si", 2.3, 3.029, 35.185], ["Si", 6.276, 0.728, 35.185], ["Si", -1.678, 5.33, 35.185], ["Si", 3.666, 0.728, 35.185], ["Si", 3.666, 5.33, 35.185], ["Si", -0.31, 3.029, 35.185], ["Mo", -2.982, 5.33, 37.437], ["Mo", 0.994, 3.029, 37.437], ["Mo", 4.972, 0.728, 37.437], ["Si", 2.3, 0.728, 37.437], ["Si", 2.3, 5.33, 37.437], ["Si", -1.678, 3.029, 37.437], ["Si", -0.31, 5.33, 37.437], ["Si", 3.666, 3.029, 37.437], ["Si", -0.31, 0.728, 37.437], ["N", 1.295, 6.15, 17.802], ["N", 4.457, 5.072, 17.533], ["N", -0.738, 3.985, 17.535], ["N", 2.091, 3.352, 17.789], ["N", 4.72, 2.145, 17.862], ["N", -0.308, 1.043, 16.938], ["N", 2.508, 0.352, 17.668], ["Ta", 4.148, 0.443, 19.017], ["Ta", 2.924, 6.102, 16.762], ["Ta", -1.685, 5.547, 16.73], ["Ta", 0.765, 4.49, 18.894], ["Ta", 3.864, 3.646, 18.701], ["Ta", 6.307, 2.47, 16.79], ["Ta", 1.58, 1.75, 16.797], ["N", -0.611, 5.685, 19.988], ["N", 2.457, 4.699, 20.215], ["N", 5.149, 3.732, 20.419], ["N", 0.172, 2.763, 20.184], ["N", 3.075, 1.873, 20.235], ["N", 5.715, 0.869, 20.326], ["N", -3.301, 6.66, 20.39], ["Ta", 2.508, 0.11, 21.414], ["Ta", 1.194, 5.958, 21.358], ["Ta", 4.148, 5.159, 21.559], ["Ta", -0.968, 4.166, 21.303], ["Ta", 1.885, 2.978, 21.403], ["Ta", 4.677, 2.123, 21.707], ["Ta", -0.44, 1.13, 21.151], ["N", -2.083, 5.351, 22.635], ["N", 0.698, 4.328, 22.675], ["N", 3.455, 3.455, 22.655], ["N", 6.487, 2.303, 22.685], ["N", 1.17, 1.485, 22.528], ["N", 4.049, 0.372, 22.799], ["N", 2.893, 6.309, 22.718], ["Ta", -3.355, 6.65, 26.201], ["Ta", -0.651, 5.773, 24.174], ["Ta", 2.566, 4.656, 24.222], ["Ta", 5.455, 3.586, 26.109], ["Ta", 0.137, 2.502, 24.063], ["Ta", 2.908, 1.847, 26.187], ["Ta", 5.69, 0.735, 24.039], ["N", 4.131, 4.931, 25.322], ["N", -0.946, 3.978, 25.025], ["N", 1.808, 3.022, 25.101], ["N", 4.707, 1.934, 25.356], ["N", -0.481, 1.025, 25.137], ["N", 2.383, 0.072, 25.351], ["N", 1.226, 5.877, 24.947], ["Si", 4.932, 1.13, 14.351], ["Si", -3.046, 5.718, 14.466], ["Si", 0.978, 3.514, 14.335], ["Si", 3.536, 3.434, 14.385], ["Si", -0.404, 1.152, 14.361], ["Si", -0.393, 5.761, 14.375], ["Mo", 2.244, 1.184, 14.266], ["Mo", 2.282, 5.759, 14.226], ["Mo", -1.74, 3.412, 14.272], ["Si", 4.906, 3.441, 12.119], ["Si", 0.939, 1.154, 12.113], ["Si", 0.928, 5.753, 12.082], ["Si", 3.587, 5.75, 12.12], ["Si", -0.404, 3.439, 12.117], ["Si", 3.575, 1.159, 12.105], ["Mo", 2.252, 3.451, 12.058], ["Mo", 6.225, 1.147, 12.055], ["Mo", -1.722, 5.75, 12.103], ["Si", -3.033, 5.751, 9.859], ["Si", 0.943, 3.451, 9.855], ["Si", 4.922, 1.149, 9.854], ["Si", -0.411, 1.147, 9.851], ["Si", -0.418, 5.75, 9.859], ["Si", 3.566, 3.454, 9.851], ["Mo", 2.255, 5.75, 9.817], ["Mo", -1.725, 3.455, 9.826], ["Mo", 2.252, 1.146, 9.824], ["Mo", 4.958, 0.704, 28.491], ["Mo", -2.974, 5.324, 28.606], ["Mo", 1.008, 3.053, 28.482], ["Si", -1.617, 3.039, 28.49], ["Si", 2.275, 0.59, 28.393], ["Si", 2.265, 5.355, 28.48], ["Si", -0.357, 0.743, 28.454], ["Si", -0.29, 5.318, 28.474], ["Si", 3.665, 3.177, 28.341], ["Mo", 0.995, 5.329, 30.743], ["Mo", 4.961, 3.012, 30.677], ["Mo", 1.001, 0.742, 30.676], ["Si", 6.265, 0.725, 30.66], ["Si", -1.645, 5.318, 30.706], ["Si", 2.308, 3.025, 30.628], ["Si", 3.632, 5.339, 30.701], ["Si", -0.295, 3.027, 30.672], ["Si", 3.664, 0.733, 30.64], ["Mo", 0.996, 3.022, 32.946], ["Mo", 4.97, 0.733, 32.945], ["Mo", -2.983, 5.33, 32.947], ["Si", 2.305, 5.327, 32.942], ["Si", -1.674, 3.027, 32.925], ["Si", 2.309, 0.728, 32.926], ["Si", 3.656, 3.028, 32.926], ["Si", -0.317, 0.728, 32.928], ["Si", -0.317, 5.332, 32.945]]}, "run_times": ["r²SCAN relaxation of a bulk crystal, in our DFT code (3 atoms): 16 s on 16 vCPUs (AMD EPYC).", "r²SCAN relaxation of a bulk crystal, in our DFT code (2 atoms): 6 s on 8 vCPUs (AMD EPYC).", "r²SCAN relaxation of the bulk crystals on their common plane lattice, in our DFT code (2 atoms): 92 s on 16 vCPUs (AMD EPYC).", "search for the stack's forms with the learned potentials PET-MAD-XS and PET-MAD, 2 runs (139 atoms): 840 to 862 s each on 16 vCPUs (AMD EPYC, Intel Xeon).", "r²SCAN relaxation of the stack, in our DFT code, 6 runs (136 to 139 atoms): 30 to 58 s each on one H200.", "r²SCAN relaxation of the stack, in our DFT code, which ended unfinished, 2 runs (139 atoms): 158 to 164 s each on one H200.", "r²SCAN single point of a strained bulk crystal, in our DFT code (3 atoms): 69 s on 16 vCPUs (AMD EPYC).", "r²SCAN relaxation of the stack, in our DFT code, 23 runs (139 atoms): 47 to 129 s each on one H100.", "r²SCAN single point, in our DFT code, 3 runs (94 to 139 atoms): 54 to 70 s each on one H100.", "r²SCAN single point, in our DFT code (139 atoms): 65 s on one H200.", "r²SCAN relaxation of one of the parted halves, in our DFT code, 6 runs (45 to 94 atoms): 9 to 56 s each on one H100.", "r²SCAN single point, in our DFT code, 2 runs (45 atoms): 365 to 913 s each on 16 vCPUs (AMD EPYC, Intel Xeon).", "PBEsol relaxation of a bulk crystal, in our DFT code (3 atoms): 18 s on 16 vCPUs (AMD EPYC).", "PBEsol single point, in our DFT code, 4 runs (45 to 94 atoms): 140 to 1,376 s each on 16 vCPUs (AMD EPYC, Intel Xeon).", "RPBE relaxation of a bulk crystal, in our DFT code (3 atoms): 26 s on 16 vCPUs (AMD EPYC).", "RPBE single point, in our DFT code, 4 runs (45 to 94 atoms): 150 to 1,455 s each on 16 vCPUs (AMD EPYC, Intel Xeon).", "r²SCAN single point, in our DFT code, in which at least one calculation stopped for want of memory, 2 runs: 728 to 748 s each on 16 vCPUs (AMD EPYC).", "PBEsol single point, in our DFT code (139 atoms): 46 s on one H100.", "RPBE single point, in our DFT code (139 atoms): 38 s on one H100.", "r²SCAN transmission in our DFT code, 2 runs (229 atoms): 107 to 970 s each on one H100.", "PBEsol transmission in our DFT code, 2 runs (229 atoms): 130 to 619 s each on one H100.", "LAK transmission in our DFT code, 2 runs (229 atoms): 111 to 1,264 s each on one H100.", "r²SCAN transmission in our DFT code, 2 runs (229 atoms): 91 to 715 s each on one H200.", "PBEsol single point, in our DFT code (139 atoms): 35 s on one H200.", "RPBE single point, in our DFT code (139 atoms): 35 s on one H200."]}